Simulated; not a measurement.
{"formula": "CoNi2Pt6", "space_group": "P-1", "property": "relaxed structure and formation energy", "method": {"name": "r²SCAN", "program": "dft", "known_error": "On magnetic metals in our tests, it missed measured formation enthalpies by 0.08 eV per atom and volumes by 2% on average. Its competing phases and elements may have used any of our builds. Put on one zero, their energies agreed within 0.13 meV per atom in nine of ten, but about one magnetic run in fifty ended in another state."}, "notes": ["A learned potential took the relaxation's first steps, and DFT finished it. No distortion of lower symmetry was looked for, except any that an order of spins or orbitals brings, so the crystal may be unstable against one.", "The values with spin–orbit coupling rest on a further run, with no atom moved and the spins started along c. All the others leave it out.", "The hull is built from a list of measured and predicted phases of these elements, in the same method. Most of those were relaxed by a learned potential and then loosely by DFT, which in a few left the potential's cell as it was.", "In our tests the cohesive energies of 22 transition metals missed by 0.4 eV per atom on average, and a compound carries its elements' errors in proportion.", "The states at the Fermi level are averaged over about 0.1 eV.", "A label such as Pt1 counts that element's sites, in the structure's order.", "The formation energy is relative to ferromagnetic fcc Co (lower in r²SCAN than its usual form), ferromagnetic fcc Ni and fcc Pt.", "r²SCAN puts the magnetic metals Cr, Fe and Co too low in energy beside many of their compounds, so one that has been made can seem unstable, most of all where that element is among its competing phases. In our tests, the formation energies of CoSb, Co₂P, Zr₂Co, HfCo₂, FeGe, FeSi and Cr₃Si lay about 0.1 to 0.2 eV per atom above measured ones, but those of Pt's alloys with Cr or Fe (CrPt₃, FePt, FePt₃ and Fe₃Pt) lay about as far below.", "r²SCAN can give a metal moments that are too large, or that the real one lacks, and can choose the wrong order."], "structure": {"cell": {"a": 4.669, "b": 4.708, "c": 6.073, "alpha": 82.85, "beta": 75.01, "gamma": 79.23}, "sites": [["Co", "1a", 0, 0, 0], ["Ni", "2i", 0.1116, 0.2265, 0.5545], ["Pt", "2i", 0.2156, 0.4546, 0.1179], ["Pt", "2i", 0.3203, 0.6797, 0.6641], ["Pt", "2i", 0.4406, 0.8936, 0.227]], "relaxed_in": "r²SCAN", "before_relaxation": {"source": "a calculated one from the Alexandria database", "space_group": "P-1", "cell": {"a": 4.704, "b": 4.747, "c": 6.104, "alpha": 83.01, "beta": 74.96, "gamma": 79.5}, "sites": [["Co", "1a", 0, 0, 0], ["Ni", "2i", 0.1113, 0.2235, 0.5569], ["Pt", "2i", 0.2147, 0.453, 0.1171], ["Pt", "2i", 0.3224, 0.6791, 0.663], ["Pt", "2i", 0.4403, 0.8934, 0.2252]]}}, "values": {"formation_energy_eV_per_atom": -0.09, "energy_above_hull_meV_per_atom": 45, "cohesive_energy_eV_per_atom": 5.44, "band_gap_eV": 0.0, "states_at_fermi_level_per_eV_per_atom": 0.92, "unenhanced_sommerfeld_coefficient_mJ_per_K2_per_mol_of_atoms": 2.18, "density_g_per_cm3": 17.71, "volume_Å3_per_atom": 14.03, "magnetic_order": "ferromagnetic", "kind_of_order_is_decided_in_this_method": true, "net_moment_μB_per_formula_unit": 6.13, "formation_energy_with_spin_orbit_eV_per_atom": -0.081, "band_gap_with_spin_orbit_eV": 0.0, "states_at_fermi_level_with_spin_orbit_per_eV_per_atom": 0.99, "dimensions_of_bonding": 3, "is_polar": false, "nearest_neighbours_Å": {"Ni–Pt": 2.62, "Co–Pt": 2.65}, "neighbours": {"Co": "10 Pt at 2.65 to 2.77 Å and 2 Ni at 2.74 Å [cuboctahedron]", "Ni": "9 Pt at 2.62 to 2.73 Å, 2 Ni at 2.66 and 2.76 Å and 1 Co at 2.74 Å [cuboctahedron]", "Pt1": "2 Ni at 2.62 and 2.69 Å, 2 Co at 2.66 and 2.77 Å and 8 Pt at 2.66 to 2.79 Å [cuboctahedron]", "Pt2": "4 Ni at 2.63 to 2.73 Å, 1 Co at 2.65 Å and 7 Pt at 2.66 to 2.79 Å [cuboctahedron]", "Pt3": "3 Ni (1 at 2.66, 1 at 2.69 and 1 at 2.70 Å), 7 Pt at 2.67 to 2.79 Å and 2 Co at 2.70 and 2.73 Å [cuboctahedron]"}, "lowest_mixture_of_other_formulas": [{"formula": "NiPt2", "space_group": "I4/mmm", "share_of_atoms": 0.667, "formation_energy_eV_per_atom": -0.125, "structure_is_from": "Alexandria"}, {"formula": "CoPt2", "space_group": "I4/mmm", "share_of_atoms": 0.333, "formation_energy_eV_per_atom": -0.152, "structure_is_from": "Alexandria"}], "energy_above_that_mixture_meV_per_atom": 44}, "notes_on_the_results": {"notes": ["The crystal lies 45 meV per atom above another structure of this formula, one built by analogy with a form of Fe₂CoPt₆, in space group Fmmm. That structure has a formation energy of −0.136 eV per atom and 13.9 Å³ per atom, and is listed with 9 atoms in its primitive cell. On its own mesh of k-points, that structure's gap is zero in r²SCAN."]}, "run_times": {"relaxation_and_ground_state": ["The learned potential PET-OMat, first guess at the structure, which DFT may not use (9 atoms): 8 s on 4 vCPUs (Intel Xeon).", "r²SCAN single point (9 atoms, 75 k-points, spin-polarised): 42 s on 4 vCPUs (Intel Xeon).", "r²SCAN single point, 28 runs: from 7 s (9 atoms, 378 k-points, light settings) to 3.4 min (18 atoms, 384 k-points, spin-polarised) on 16 vCPUs, summing to 28 min.", "r²SCAN relaxation, 4 runs (spin-polarised): from 45 s (18 atoms, 160 k-points, 6 steps) to 2.4 min (18 atoms, 385 k-points, 4 steps) on 16 vCPUs, summing to 5.7 min.", "r²SCAN single point with band energies, 2 runs (9 atoms, 756 k-points, bands at 437 k-points, spin-polarised): 53 to 99 s each on 16 vCPUs.", "r²SCAN single point with density of states (9 atoms, 144 k-points, 1,152-point k-mesh for the density of states, spin-polarised): 19 s on 16 vCPUs (AMD EPYC).", "r²SCAN+SOC single point with density of states (9 atoms, 144 k-points, 1,152-point k-mesh for the density of states): 74 s on 16 vCPUs (AMD EPYC).", "Together these used 10 vCPU-hours."]}}